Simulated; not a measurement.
{"formula": "Sc2Fe3Co", "space_group": "P6_3/mmc", "property": "optical response and colour of a metal", "method": {"name": "r²SCAN", "program": "dft", "known_error": "In our tests on 21 metals, its reflectance near 633 nm missed the measured one by 4 percentage points in the median, but by 19 to 28 in copper, TiN and AuAl₂, and in an earlier test by 38 in VN."}, "notes": ["The spectrum is that of independent particles, without local fields or spin–orbit coupling. The free electrons' damping isn't calculated, but taken as 0.1 eV. The transitions between bands are smeared by 0.1 eV, and their lifetimes, which would smooth peaks and dips, are left out.", "A reflectance is a flat surface's at normal incidence, and the colour is that of its mirror reflection in daylight. They and ε are means over polarisations. The film is free-standing and has that mean ε, and the sunlight is AM1.5G. The sphere is far smaller than the wavelength, and a value for a range is a mean over photon energy.", "These are the figures of the magnetic order that is given, and can change much with that order. The plasma energy and colour can be far off if the moments are false.", "The lowest plasmon is taken as the first energy at which ε₁ rises through zero with an ε₂ under 2, or under 5 if that zero is sharp. The strongest peak of energy loss can lie far higher. Over 8 eV ε₁ often grazes zero, so the plasmon can be many eV wide, and another zero could have counted. Its energy hasn't been tested against measurement.", "The remaining notes are on the crystal's structure and ground state.", "r²SCAN puts the magnetic metals Cr, Fe and Co too low in energy beside many of their compounds, so one that has been made can seem unstable, most of all where that element is among its competing phases.", "r²SCAN can give a metal moments that are too large, or that the real one lacks, and can choose the wrong order."], "structure": {"cell": {"a": 4.997, "c": 8.067}, "sites": [["Sc", "4f", "1/3", "2/3", 0.062], ["Fe", "6h", 0.8329, 0.6658, 0.25], ["Co", "2a", 0, 0, 0]], "relaxed_in": "r²SCAN", "starting_structure": "a calculated one from the Alexandria database"}, "values": {"unscreened_plasma_energy_of_free_electrons_eV": 2.9, "least_unscreened_plasma_energy_over_polarisations_eV": 2.83, "polarisation_of_plasmon_and_onset": "none, as they are those of the mean ε", "lowest_plasmon_eV": 8.92, "interband_onset_eV": null, "reflectance_percent": {"450 nm": 54, "550 nm": 52, "633 nm": 59, "650 nm": 61}, "permittivity_at_633_nm": {"ε1": -5.1, "ε2": 19}, "interband_ε2": {"0.5 eV": 48, "0.75 eV": 63, "1 eV": 42, "1.25 eV": 39, "1.5 eV": 34, "2 eV": 18, "3 eV": 15, "5 eV": 8.0}, "plasmonic_quality_−ε1/ε2_at_633_nm": 0.26, "colour_CIELAB": {"L*": 78, "a*": 3, "b*": 0, "C*": 3}, "sunlight_absorbed_by_an_opaque_piece_percent": 40, "daylight_through_a_10_nm_film_percent": 24, "width_of_hyperbolic_range_eV": 0.0, "absorption_of_a_small_sphere_in_water_um2_per_um3": {"400 to 700 nm": 15, "700 to 1350 nm": 4.1}, "mean_interband_ε2_from_800_to_2500_nm": 46}, "ground_state": {"method": "r²SCAN", "program": "dft", "energy_above_hull_meV_per_atom": 22, "magnetic_order": "ferrimagnetic"}, "notes_on_the_results": {"notes": ["The free electrons' plasma energy is 2.90 eV (2.9 across c and 2.8 along c). The mean ε₁ first rises through zero at 0.38 eV, but with an ε₂ of 65 that is too damped to count as a plasmon. The lowest zero that is sharp, or has little loss, is the plasmon at 8.92 eV.", "Up to 8 eV, the mean ε₂ of the transitions between bands has a local peak of 64 at 0.7 eV. It is already over 1 at 0.3 eV, the lowest energy that is looked at, so no onset is given. A clear window, in which it stays under 1 just above the plasmon, is looked for only where the plasmon lies under 5 eV.", "The absorption of a small sphere of it in water has no strong, clear peak between 0.5 and 5 eV, but rises to 68 μm² per μm³ by 5 eV. The sphere's plasmon needs ε₁ near −3.5 and a small ε₂.", "From 1.32 eV to 1.49 eV, ε₁ is negative for one polarisation and positive for another, and that is the widest of several such stretches. But to count as hyperbolic it has to be larger in size than ε₂ in both, and no such range is 0.05 eV wide. Within that stretch it comes nearest at 1.37 eV, where ε is 2.2 + 35i across c and −2.6 + 41i along c.", "The remaining notes are on the crystal's structure and ground state.", "The crystal lies 22 meV per atom above another structure of this formula, one from Alexandria in space group R-3m."]}, "run_times": {"this_property": ["r²SCAN single point with independent-particle optics (12 atoms, 600 k-points, 209 bands, k·p interpolation between the k-points, spin-polarised): 79 s on 16 vCPUs (AMD EPYC)."]}}